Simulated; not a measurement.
{"formula": "La2NiAg3", "space_group": "Pmm2", "property": "Bader charges", "method": {"name": "r²SCAN, with Bader's analysis of the density", "program": "our DFT code", "known_error": "In our tests on over 100 crystals, our DFT code's and VASP's mean charges of an element differed by 0.01 e in the median, and by about 0.3 e at most, in perchlorates, where our DFT code's match a calculation with all the electrons."}, "notes": ["Sites are numbered by element in the order of the structure's list, and are given only where an element's atoms differ by 0.05 e or more.", "A Bader charge is not an oxidation state: in a salt it's usually smaller, and in an alloy it also counts how the atoms share the space.", "Our own script averages the atoms' charges, and gives any maximum of the density on a bond between two like atoms of a non-metal or metalloid to those atoms.", "Electrons between the atoms, as in an electride, count as an atom's unless the density has a maximum there."], "values": {"mean_charges_e": {"La": 1.46, "Ni": -0.74, "Ag": -0.73}, "charges_of_unlike_sites_e": {"Ag1": -0.69, "Ag2": -0.83, "Ag3": -0.67}, "mean_basin_volumes_Å3": {"La": 23.3, "Ni": 19.9, "Ag": 25.0}}, "structure": {"cell": {"a": 3.814, "b": 4.745, "c": 7.82}, "sites": [["La", "1a", 0, 0, 0], ["La", "1b", 0, 0.5, 0.4546], ["Ni", "1c", 0.5, 0, 0.2849], ["Ag", "1c", 0.5, 0, 0.6211], ["Ag", "1d", 0.5, 0.5, 0.1457], ["Ag", "1d", 0.5, 0.5, 0.7987]], "relaxed_in": "r²SCAN", "starting_structure": "a calculated one from the Alexandria database"}, "ground_state": {"method": "r²SCAN", "program": "our DFT code", "energy_above_hull_meV_per_atom": 58, "magnetic_order": "none"}, "run_times": {"this_property": ["Our DFT code, r²SCAN single point with Bader charges (6 atoms, 640 k-points): 54 s on 4 vCPUs (AMD EPYC)."]}}